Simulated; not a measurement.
{"formula": "Ba2Sm2Fe4O11", "space_group": "Cmmm", "property": "band gap and magnetic moments under pressure", "method": {"name": "r²SCAN+U (U = 2.5 eV on Fe), from cells of slightly less and more volume with the shape and atoms relaxed, at 0 K", "program": "our DFT code", "known_error": "In our tests of r²SCAN on nine mostly stiff crystals without moments, the gap's dE/d ln V was on average 1.0 eV from the measured one and its dE/dP 7 meV per GPa, though a soft crystal's error per GPa can be many times that, and those tests say nothing of a magnet's slopes; none of those tests used our PAW files with 4f in the core."}, "notes": ["With 4f held in the core, the band edges are those of the other electrons, and the real crystal may have a 4f level between them.", "The remaining notes are on the crystal's structure and ground state.", "A measured crystal that otherwise matches it is reported with a distortion to a lower symmetry, which the calculated one lacks.", "Sm is calculated as trivalent, with its 4f electrons held in the core, so their moment and levels are left out. Its PAW file is pslibrary's, regenerated with an added f projector that was set by agreement with VASP.", "Sm's empty 4f level may really lie below the conduction band, and narrow the gap.", "In our tests on oxides, the gap in r²SCAN with a U missed measured ones by 0.5 eV on average, and was about as often too wide as too narrow.", "r²SCAN+U can choose the wrong magnetic order, or give one to a crystal that really has none."], "caution": "Some of these results are doubtful; see the notes after them.", "structure": {"cell": {"a": 7.964, "b": 15.509, "c": 3.887}, "sites": [["Ba", "4e", 0.25, 0.25, 0], ["Sm", "4g", 0.2711, 0, 0], ["Fe", "4j", 0, 0.1235, 0.5], ["Fe", "4j", 0, 0.3765, 0.5], ["O", "2c", 0.5, 0, 0.5], ["O", "4i", 0, 0.0905, 0], ["O", "4i", 0, 0.3831, 0], ["O", "4j", 0, 0.2469, 0.5], ["O", "8q", 0.2413, 0.1037, 0.5]], "relaxed_in": "r²SCAN+U (U = 2.5 eV on Fe)", "starting_structure": "a measured one from the Crystallography Open Database"}, "values": {"gap_slope_with_pressure_meV_per_GPa": -7.1, "gap_slope_with_log_volume_eV": 1.13, "least_direct_gap_slope_with_log_volume_eV": null, "log_moment_slope_with_log_volume": 0.14, "hydrostatic_bulk_modulus_GPa": 160}, "ground_state": {"method": "r²SCAN+U", "program": "our DFT code", "energy_above_hull_meV_per_atom": 19, "band_gap_eV": 2.34, "magnetic_order_without_4f_moments": "antiferromagnetic"}, "notes_on_the_results": {"notes": ["With 2% less and more volume (steps of 0.02 in ln V), and the shape and atoms relaxed, in the same magnetic order, the pressure changes by +3.33 and −3.06 GPa, which is a bulk modulus of 160 GPa. Each 1% of volume changes a by 0.29%, b by 0.40% and c by 0.31%.", "The r²SCAN+U gap changes by −26 meV when squeezed and by +19 meV when stretched, so dE/d ln V is 1.13 eV and dE/dP is −7.1 meV per GPa.", "The least direct gap changes by −35 meV when squeezed and by +17 meV when stretched. Those make no single slope. The squeezed side alone gives a dE/d ln V of 1.75 eV and the stretched side 0.85, and neither counts as a result.", "The integral of the spin density's size, which is 0.92 μB per atom, changes by −0.29% when squeezed and by +0.28% when stretched, so d ln m/d ln V is 0.14.", "The remaining notes are on the crystal's structure and ground state.", "The crystal's relaxation began in space group Pmna with 38 atoms in the primitive cell, and ended within 0.03 Å of the higher symmetry of space group Cmmm."]}, "run_times": {"this_property": ["Our DFT code, r²SCAN+U relaxation in a fixed cell, 6 runs (76 atoms, 48 k-points, spin-polarised): from 2.5 min (2 steps) to 4.9 min (5 steps) on 16 vCPUs, summing to 22 min.", "Our DFT code, r²SCAN+U single point, 3 runs (38 atoms, 75 k-points, spin-polarised): 27 to 30 s each on 16 vCPUs (AMD EPYC), summing to 84 s.", "Our DFT code, r²SCAN+U single point with band energies, 3 runs (38 atoms, 75 k-points, spin-polarised): from 44 s (bands at 28 k-points) to 50 s (bands at 34 k-points) on 16 vCPUs (AMD EPYC), summing to 2.4 min.", "Together these used 6.9 vCPU-hours."]}}